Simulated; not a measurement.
{"series": "Core levels after adsorption of the compounds MCp2 on bare W(110)", "what_changes": "the central atom M", "about": "These values are gathered from the members' own records, and the series may have further members that aren't given here. A pair of members is compared in the methods that have both. The methods disagree on it if two put it in opposite orders, each by more than any stated margin, and it's otherwise too close to tell if one is within that margin. Signs are counted likewise. A percentage is null where the mean size is within the margin. Agreement between methods doesn't show that they're right.", "quantities": [{"quantity": "shift of the named atom's line from the free molecule's, in eV", "methods_and_checks": ["Plane-wave PAW DFT in VASP 6.6.1, as the difference of total energies with and without a core hole, corrected on a surface for the hole's periodic images. Each functional takes the same structure, which r²SCAN+rVV10 in our DFT code relaxed, mostly from a learned potential's proposal. Each element's binding energies are tied to one measured line, so the functionals' agreement on their size shows little, and it's their changes between members that test them. The runs have a frozen core, and on our test molecules r²SCAN's 2p shifts of Al, Si, P and S were on average 6 to 7% larger than all-electron PySCF's, by up to 0.6 eV, and some metals' were off by as large a share or more. A small shift whose initial- and final-state parts nearly cancel can be off by a larger one. A member with unlike atoms of an element gives the sort that its note names. Unless the quantity names an element, that atom can be of another element from one member to the next, as the one that binds comes first. Outside metals each face has its own zero, its vacuum level, so a change of binding energy between faces includes that of their potentials, and spectra wouldn't show it as it stands. Members can differ in their site and coverage, and their own records have the known errors."], "members": [{"member": "MgCp2", "note": "2p3/2 of Mg in MgCp2, bonded to 2 C, and to 4 W of the surface; counted from free MgCp2's Mg bonded to 10 C; its own record has a doubt; its sort is unchecked against measurements", "r²SCAN": -1.97, "RPBE": -2.06, "PBEsol": -1.89}, {"member": "RuCp2", "note": "3d5/2 of Ru in RuCp2, bonded to 6 C, and to 4 W of the surface; counted from free RuCp2's Ru bonded to 10 C; its own record has a doubt; its sort is unchecked against measurements", "r²SCAN": -1.04, "RPBE": -1.17, "PBEsol": -1.01}], "agreement": {"margin": 0.1, "all methods": {"on_each_member's_sign": {"agree": 2, "disagree": 0}, "on_each_pair's_order": {"agree": 1, "disagree": 0}}, "RPBE against r²SCAN": {"on_each_member's_sign": {"agree": 2, "disagree": 0}, "on_each_pair's_order": {"agree": 1, "disagree": 0}, "mean_difference": -0.11, "mean_absolute_difference_as_percent_of_the_mean_size": 7.3, "mean_absolute_difference_in_changes_between_members_as_percent_of_their_mean_size": 4.3}, "PBEsol against r²SCAN": {"on_each_member's_sign": {"agree": 2, "disagree": 0}, "on_each_pair's_order": {"agree": 1, "disagree": 0}, "mean_difference": 0.055, "mean_absolute_difference_as_percent_of_the_mean_size": 3.7, "mean_absolute_difference_in_changes_between_members_as_percent_of_their_mean_size": 5.4}}}, {"quantity": "C 1s binding energy from the Fermi level, in eV", "methods_and_checks": ["Plane-wave PAW DFT in VASP 6.6.1, as the difference of total energies with and without a core hole, corrected on a surface for the hole's periodic images. Each functional takes the same structure, which r²SCAN+rVV10 in our DFT code relaxed, mostly from a learned potential's proposal. Each element's binding energies are tied to one measured line, so the functionals' agreement on their size shows little, and it's their changes between members that test them. The runs have a frozen core, and on our test molecules r²SCAN's 2p shifts of Al, Si, P and S were on average 6 to 7% larger than all-electron PySCF's, by up to 0.6 eV, and some metals' were off by as large a share or more. A small shift whose initial- and final-state parts nearly cancel can be off by a larger one. A member with unlike atoms of an element gives the sort that its note names. Unless the quantity names an element, that atom can be of another element from one member to the next, as the one that binds comes first. Outside metals each face has its own zero, its vacuum level, so a change of binding energy between faces includes that of their potentials, and spectra wouldn't show it as it stands. Members can differ in their site and coverage, and their own records have the known errors."], "members": [{"member": "MgCp2", "note": "1s of C in MgCp2, bonded to H and 2 C, and to 3 W of the surface; its own record has a doubt; its sort is unchecked against measurements", "r²SCAN": 284.69, "RPBE": 284.74, "PBEsol": 284.86}, {"member": "RuCp2", "note": "1s of C in RuCp2, bonded to H and 2 C, and to 2 W of the surface; its own record has a doubt; its sort is unchecked against measurements", "r²SCAN": 284.4, "RPBE": 284.46, "PBEsol": 284.58}], "agreement": {"margin": 0.1, "all methods": {"on_each_member's_sign": {"agree": 2, "disagree": 0}, "on_each_pair's_order": {"agree": 1, "disagree": 0}}, "RPBE against r²SCAN": {"on_each_member's_sign": {"agree": 2, "disagree": 0}, "on_each_pair's_order": {"agree": 1, "disagree": 0}, "mean_difference": 0.055, "mean_absolute_difference_as_percent_of_the_mean_size": 0.0, "mean_absolute_difference_in_changes_between_members_as_percent_of_their_mean_size": 3.4}, "PBEsol against r²SCAN": {"on_each_member's_sign": {"agree": 2, "disagree": 0}, "on_each_pair's_order": {"agree": 1, "disagree": 0}, "mean_difference": 0.175, "mean_absolute_difference_as_percent_of_the_mean_size": 0.1, "mean_absolute_difference_in_changes_between_members_as_percent_of_their_mean_size": 3.4}}}, {"quantity": "shift from the substrate's own line, of a surface atom that the species has changed, in eV", "methods_and_checks": ["Plane-wave PAW DFT in VASP 6.6.1, as the difference of total energies with and without a core hole, corrected on a surface for the hole's periodic images. Each functional takes the same structure, which r²SCAN+rVV10 in our DFT code relaxed, mostly from a learned potential's proposal. Each element's binding energies are tied to one measured line, so the functionals' agreement on their size shows little, and it's their changes between members that test them. The runs have a frozen core, and on our test molecules r²SCAN's 2p shifts of Al, Si, P and S were on average 6 to 7% larger than all-electron PySCF's, by up to 0.6 eV, and some metals' were off by as large a share or more. A small shift whose initial- and final-state parts nearly cancel can be off by a larger one. A member with unlike atoms of an element gives the sort that its note names. Unless the quantity names an element, that atom can be of another element from one member to the next, as the one that binds comes first. Outside metals each face has its own zero, its vacuum level, so a change of binding energy between faces includes that of their potentials, and spectra wouldn't show it as it stands. Members can differ in their site and coverage, and their own records have the known errors."], "members": [{"member": "MgCp2", "note": "4f7/2 of surface W bonded to 10 W, and to 2 C of the species; its own record has a doubt; its sort is unchecked against measurements", "r²SCAN": -0.07, "RPBE": -0.08, "PBEsol": -0.07}, {"member": "RuCp2", "note": "4f7/2 of surface W bonded to 10 W, and to 2 C of the species; its own record has a doubt; its sort is unchecked against measurements", "r²SCAN": -0.32, "RPBE": -0.3, "PBEsol": -0.3}], "agreement": {"margin": 0.1, "all methods": {"on_each_member's_sign": {"agree": 1, "disagree": 0, "too_close_to_tell": 1}, "on_each_pair's_order": {"agree": 1, "disagree": 0}}, "RPBE against r²SCAN": {"on_each_member's_sign": {"agree": 1, "disagree": 0, "too_close_to_tell": 1}, "on_each_pair's_order": {"agree": 1, "disagree": 0}, "mean_difference": 0.005, "mean_absolute_difference_as_percent_of_the_mean_size": 7.7, "mean_absolute_difference_in_changes_between_members_as_percent_of_their_mean_size": 12.0}, "PBEsol against r²SCAN": {"on_each_member's_sign": {"agree": 1, "disagree": 0, "too_close_to_tell": 1}, "on_each_pair's_order": {"agree": 1, "disagree": 0}, "mean_difference": 0.01, "mean_absolute_difference_as_percent_of_the_mean_size": 5.1, "mean_absolute_difference_in_changes_between_members_as_percent_of_their_mean_size": 8.0}}}]}